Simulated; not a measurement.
{"property": "how strain changes a hop's barrier", "host": "zinc-blende GaSb", "formula": "GaSb", "defect": "Be on a site of Ga paired with a vacancy of Ga", "symbol": "Be_Ga–v_Ga", "method": "Plane-wave PAW DFT, in a supercell of 256 sites with one k-point away from Γ, Gaussian smearing of 0.01 eV and no symmetry, at 0 K and without vibrations, dispersion or spin–orbit coupling. The starts are the lowest form and the highest saddle of the lowest path for long-range travel that a search with elastic bands had found in r²SCAN, without strain and with an older build. That path keeps the vacancy within 6.0 Å of the guest. r²SCAN relaxed the atoms to 0.005 eV/Å without strain, and to 0.01 at each strain of the series. The saddle, to twice those forces, came from a minimum-mode search that tested its curvature and order once but not its ends, and was mostly followed by relaxations across that mode and our own Newton steps along it. HSE06 and PBEsol each moved the atoms again, without strain. Each method has its own lattice and elastic constants, and its cutoff's middle is 450 eV in r²SCAN, 390 eV in HSE06 and 390 eV in PBEsol. Each relaxed cell was searched for lower electronic states. A strained one starts from the unstrained structure and magnetic order, so another form may come lower under strain. Dipoles come from the stress less the perfect supercell's, averaged over the defect's own symmetry. Charged formation energies have Kumagai and Oba's correction, with r²SCAN's static permittivity and its slope in the strain. Their dipoles take the band edge's own slope, in place of the program's estimated offset. A barrier is a plain difference of energies.", "known_error": "This kind missed its check against measurements. The main methods missed five measured migration volumes, all small, by 93% of their mean size on average. Only one was in a host with a gap, germanium, where r²SCAN has the right sign but over twice the size. No saddle's anisotropy was checked. A migration volume can depend on the supercell's size, mostly in oxides and Ge. In r²SCAN a larger supercell changed 13 of 77 migration volumes by over 10% and 0.5 Å³, with a median of 19% among those. Ten of them were among the 32 in oxides, and two among the five in Ge.", "definitions": "Strain and stress are positive in tension. The conventional cell's a lies along x and its b in the plane of x and y, and tensors are listed as xx, yy, zz, yz, xz and xy. The elastic dipole is minus the formation energy's slope in the strain, with the atoms' chemical potentials fixed. The relaxation volume is that energy's slope in the pressure, where 1 Å³ is 6.24 meV/GPa. It's the crystal's change of volume at a fixed number of sites. An atom's listed neighbours are only its nearest, and may leave out bonds that are over about a tenth longer. So these volumes and the series leave out the new site that a vacancy's atom may take elsewhere, which its formation volume and enthalpy would include. A charged defect's values depend on where its electrons go, and have the Fermi level tied to the valence band's top unless they name the conduction band. Where a strain splits either edge, dipoles and slopes take its mean. The barrier is the saddle's energy over the lowest form's, which needn't lie beside it, and leaves out the defect's formation. The migration dipole is the saddle's less the mean over the lowest form's orientations, and a positive migration volume means that pressure raises the barrier. Under biaxial strain the crystal is a film on the named plane with a free face, and under uniaxial stress a bar along the named direction with free sides, both by linear elasticity. Slopes are for the printed orientation under each equivalent plane or direction. The series takes at each sign the one that lowers the energy most, as if the defect could turn, and does so for the form and the saddle separately, so it gives the easiest copy of this hop, which needn't be enough for long-range travel. The barrier's slopes hold only while a strain splits the lowest form's orientations by less than kT.", "notes": ["The guest and the vacancy have formal charges of one sign, so the pair may not stay together.", "At the charge -4: In the search this pair lay above its separated parts at every Fermi level, so it isn't bound, and would last only while they can't move.", "This charge needn't be the stable one at a given Fermi level.", "The test that the saddle is of first order didn't settle.", "At a volume change of +1.5% in r²SCAN, the saddle may have changed its form, as an atom moved 0.53 Å.", "At a biaxial strain of +1% in r²SCAN, the saddle may have changed its form, as an atom moved 0.50 Å.", "In r²SCAN the migration volume is 1.2 Å³ by the energies at the two pressures, against -0.2 by the stress, so it's unsure or changes quickly with the volume."], "host_crystal": {"space_group": "F-43m", "a_b_c_Å": {"r²SCAN": [6.132, 6.132, 6.132], "HSE06": [6.141, 6.141, 6.141], "PBEsol": [6.111, 6.111, 6.111]}, "volume_per_atom_Å3": {"r²SCAN": 28.82, "HSE06": 28.94, "PBEsol": 28.53}, "bulk_modulus_GPa": {"r²SCAN": 54, "HSE06": 54, "PBEsol": 48}, "elastic_constants_in_r²SCAN_GPa": {"C11": 87, "C12": 37, "C44": 44}, "band_gap_eV": {"r²SCAN": 0.42, "HSE06": 0.73}, "gap_under_pressure_meV_per_GPa": {"r²SCAN": 141.1, "HSE06": 153.1}}, "lowest_form": {"charge": -4, "net_spin_μB": 0, "structure_in_r²SCAN": {"point_group_within_0.04_Å": "m", "in_words": "One Be has 4 Sb at 2.47 to 2.50 Å, and lies on a site of Ga, which in the perfect crystal has 4 neighbours at a mean 2.65 Å. A site of Ga, which in the perfect crystal has 4 neighbours at a mean 2.65 Å, is empty, with 4 Sb at 2.30 to 2.45 Å from its middle. The host's other largest moves are Sb by 0.35 Å, Sb by 0.34 Å and Sb by 0.34 Å.", "nearest_atoms_Å": ["Be -1.51 -1.51 -0.03", "Sb 2.84 2.84 -1.30", "Sb 0.17 2.84 1.37", "Sb 2.84 0.17 1.36", "Sb 0.02 0.02 -1.22", "Sb -2.97 -2.97 -1.41", "Sb -2.95 -0.11 1.46", "Sb -0.11 -2.95 1.46"]}, "Bader_charges_and_volumes_in_r²SCAN": "Be +1.45 e and 3.8 Å³; the perfect host's Ga +0.38 e and 20.9 Å³; the perfect host's Sb -0.38 e and 36.8 Å³", "elastic_dipole_eV": {"r²SCAN": [-10.5, -10.5, -10.6, 0.3, 0.3, 0.1], "HSE06": [-10.6, -10.6, -10.8, 0.3, 0.3, 0.2]}, "relaxation_volume_Å3": {"r²SCAN": -31.5, "HSE06": -31.9}, "relaxation_volume_with_the_Fermi_level_at_the_conduction_band_Å3": {"r²SCAN": -121.9, "HSE06": -130.0}}, "saddle": {"charge": -4, "net_spin_μB": 0, "structure_in_r²SCAN": {"point_group_within_0.04_Å": "m", "in_words": "One Be lies between the sites, with 1 Sb at 2.37 Å and 2 Sb at 2.82 to 2.84 Å. A site of Ga, which in the perfect crystal has 4 neighbours at a mean 2.65 Å, is empty, with 4 Sb at 2.25 to 2.43 Å from its middle. A site of Ga, which in the perfect crystal has 4 neighbours at a mean 2.65 Å, is empty, with 3 Sb at 2.28 to 2.38 Å and 1 Sb at 3.20 Å from its middle. The host's other largest moves are Sb by 0.58 Å, Sb by 0.40 Å, Sb by 0.38 Å and Sb by 0.34 Å.", "nearest_atoms_Å": ["Be -0.05 -0.03 0.43", "Sb -2.80 -2.81 -1.53", "Sb 2.86 2.85 -1.56", "Sb -0.38 -0.38 -1.89", "Sb 0.07 2.77 1.19", "Sb 2.78 0.06 1.18", "Sb -2.75 -0.01 1.23", "Sb 0.00 -2.75 1.23"]}, "Bader_charges_and_volumes_in_r²SCAN": "Be +1.33 e and 5.7 Å³", "elastic_dipole_eV": {"r²SCAN": [-12.5, -12.5, -6.7, -0.6, -0.6, -1.6], "HSE06": [-12.7, -12.7, -7.3, -0.6, -0.6, -1.4]}, "relaxation_volume_Å3": {"r²SCAN": -31.7, "HSE06": -32.7}, "relaxation_volume_with_the_Fermi_level_at_the_conduction_band_Å3": {"r²SCAN": -122.1, "HSE06": -130.7}}, "hop": {"largest_moves_between_its_ends": "Be by (3.0, 3.0, 0.0) Å", "barrier_eV": {"r²SCAN": 1.9, "HSE06": 1.95, "PBEsol": 1.63}, "migration_dipole_eV": {"r²SCAN": [-2.0, -2.0, 3.8, -0.6, -0.6, -1.6], "HSE06": [-2.1, -2.1, 3.4, -0.6, -0.6, -1.4], "PBEsol": [-2.2, -2.2, 3.0, -1.0, -1.0, -2.3]}, "migration_volume_Å3": {"r²SCAN": -0.2, "HSE06": -0.7, "PBEsol": -1.6}, "slopes_of_the_barrier": {"meV_per_%_of_biaxial_strain": {"(0 0 1)": {"r²SCAN": 72, "HSE06": 70, "PBEsol": 72}, "(0 1 0), (1 0 0)": {"r²SCAN": -35, "HSE06": -31, "PBEsol": -29}}, "meV_per_%_of_strain_under_uniaxial_stress": {"[1 1 0]": {"r²SCAN": 51, "HSE06": 48, "PBEsol": 58}, "[1 -1 0]": {"r²SCAN": 19, "HSE06": 20, "PBEsol": 11}, "[1 0 -1], [0 1 -1]": {"r²SCAN": -23, "HSE06": -21, "PBEsol": -24}, "[0 1 1], [1 0 1]": {"r²SCAN": -11, "HSE06": -9, "PBEsol": -3}}}, "classical_rates_with_an_assumed_prefactor_of_1e13_per_s": {"at_400_°C": {"log10_of_hops_per_s": {"r²SCAN": -1.2, "HSE06": -1.6, "PBEsol": 0.8}, "factor_at_1_GPa_of_pressure": {"r²SCAN": 1.0, "HSE06": 1.1, "PBEsol": 1.2}, "range_of_the_methods_in_decades": 2.4}}}, "agreement_of_the_methods": "Each of the defect's volumes and slopes has 2 to 3 methods. Of the 11 that aren't close to zero, they agree on every sign, and their range is a median 15% of the largest size.", "series_in_r²SCAN": {"hydrostatic_pressure": {"volume_change_%": [-1.5, 0.0, 1.5], "pressure_GPa": [0.83, 0.0, -0.77], "lowest_form": {"mean_distance_from_Be_to_its_4_nearest_Sb_Å": [2.476, 2.49, 2.505], "mean_distance_from_an_empty_site_of_Ga_to_its_neighbours_Å": [2.312, 2.345, 2.379]}, "saddle": {"mean_distance_from_Be_to_its_1_nearest_Sb_Å": [2.357, 2.365, 2.362], "mean_distance_from_an_empty_site_of_Ga_to_its_neighbours_Å": [2.43, 2.459, 2.505]}, "barrier_eV": [1.894, 1.897, 1.882]}, "biaxial_strain_on_(0 0 1)_unless_another_is_named": {"strain_%": [-2.0, -1.0, 0.0, 1.0, 2.0], "stress_GPa": [-1.99, -0.96, 0.0, 0.89, 1.71], "volume_change_per_unit_strain": 1.15, "lowest_form": {"plane": ["(0 1 0)", "(0 1 0)", null, "(0 0 1)", "(0 0 1)"], "mean_distance_from_Be_to_its_4_nearest_Sb_Å": [2.467, 2.478, 2.49, 2.499, 2.508], "mean_distance_from_an_empty_site_of_Ga_to_its_neighbours_Å": [2.298, 2.321, 2.345, 2.372, 2.402]}, "saddle": {"plane": ["(0 0 1)", "(0 0 1)", null, "(0 1 0)", "(0 1 0)"], "mean_distance_from_Be_to_its_1_nearest_Sb_Å": [2.373, 2.369, 2.365, 2.368, 2.389], "mean_distance_from_an_empty_site_of_Ga_to_its_neighbours_Å": [2.415, 2.437, 2.459, 2.495, 2.509]}, "barrier_eV": [1.738, 1.822, 1.897, 1.843, 1.769]}, "uniaxial_stress_along_[1 1 0]_unless_another_is_named": {"strain_%": [-1.0, 0.0, 1.0], "stress_GPa": [-0.92, 0.0, 0.87], "volume_change_per_unit_strain": 0.56, "lowest_form": {"direction": ["[1 0 -1]", null, "[1 1 0]"], "mean_distance_from_Be_to_its_4_nearest_Sb_Å": [2.485, 2.49, 2.493], "mean_distance_from_an_empty_site_of_Ga_to_its_neighbours_Å": [2.333, 2.345, 2.358]}, "saddle": {"direction": ["[1 1 0]", null, "[1 0 -1]"], "mean_distance_from_Be_to_its_1_nearest_Sb_Å": [2.368, 2.365, 2.369], "mean_distance_from_an_empty_site_of_Ga_to_its_neighbours_Å": [2.447, 2.459, 2.474]}, "barrier_eV": [1.846, 1.897, 1.871]}}, "run_times": ["r²SCAN relaxation and search for lower states of the perfect supercell, in the DFT code (256 atoms): 336 s on 32 vCPUs (Intel Xeon).", "r²SCAN relaxation and search for lower states, in the DFT code (255 atoms): 693 s on 32 vCPUs (AMD EPYC 9755).", "r²SCAN relaxations and searches for lower states under strain of the perfect supercell, in the DFT code, 5 runs (256 atoms): 1,083 to 1,959 s each on 32 vCPUs (AMD EPYC 9755).", "r²SCAN relaxations and searches for lower states under strain, in the DFT code (255 atoms): 4,851 s on 32 vCPUs (Intel Xeon 6975P-C).", "r²SCAN saddle search and search for lower states, in the DFT code (255 atoms): 7,274 s on 32 vCPUs (Intel Xeon 6975P-C).", "r²SCAN saddle searches and searches for lower states under strain, in the DFT code (255 atoms): 22,714 s on 32 vCPUs (AMD EPYC 9755).", "HSE06 relaxation and search for lower states of the perfect supercell, in the DFT code (256 atoms): 101 s on one H100.", "HSE06 relaxation and search for lower states, in the DFT code (255 atoms): 103 s on one H100.", "HSE06 saddle search and search for lower states, in the DFT code (255 atoms): 117 s on one H100.", "PBEsol relaxation and search for lower states of the perfect supercell, in the DFT code (256 atoms): 371 s on 32 vCPUs (AMD EPYC 9755).", "PBEsol relaxation and search for lower states, in the DFT code (255 atoms): 494 s on 32 vCPUs (AMD EPYC 9755).", "PBEsol saddle search and search for lower states, in the DFT code (255 atoms): 590 s on 32 vCPUs (AMD EPYC 9755)."]}